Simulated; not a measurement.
{"formula": "Ag4Au2Ga", "space_group": "P-1", "property": "relaxed structure and formation energy", "method": {"name": "r²SCAN", "program": "dft", "known_error": "On alloys and other crystals with few anions or none in our tests, it missed measured formation enthalpies by 0.05 eV per atom and volumes by 1.5% on average. Its competing phases and elements may have used any of our builds. Put on one zero, their energies agreed within 0.13 meV per atom in nine of ten, but about one magnetic run in fifty ended in another state."}, "notes": ["A learned potential took the relaxation's first steps, and DFT finished it. No distortion of lower symmetry was looked for, except any that an order of spins or orbitals brings, so the crystal may be unstable against one.", "The values with spin–orbit coupling rest on a further run, with no atom moved. All the others leave it out.", "The hull is built from a list of measured and predicted phases of these elements, in the same method. Most of those were relaxed by a learned potential and then loosely by DFT, which in a few left the potential's cell as it was.", "In our tests the cohesive energies of 22 transition metals missed by 0.4 eV per atom on average, and a compound carries its elements' errors in proportion.", "The states at the Fermi level are averaged over about 0.1 eV.", "A label such as Ag1 counts that element's sites, in the structure's order.", "The formation energy is relative to fcc Ag, fcc Au and α-Ga.", "Our list of phases has no other structure of this formula, so none was compared."], "structure": {"cell": {"a": 5.035, "b": 6.463, "c": 7.668, "alpha": 91, "beta": 89.39, "gamma": 105.28}, "sites": [["Ag", "2i", 0.2852, 0.35, 0.7859], ["Ag", "2i", 0.2858, 0.8614, 0.2908], ["Ag", "2i", 0.4296, 0.2817, 0.4315], ["Ag", "2i", 0.4278, 0.7839, 0.9284], ["Au", "1a", 0, 0, 0], ["Au", "1g", 0, 0.5, 0.5], ["Au", "2i", 0.1435, 0.4291, 0.1456], ["Ga", "2i", 0.1287, 0.9122, 0.6529]], "relaxed_in": "r²SCAN", "before_relaxation": {"source": "a calculated one from the Alexandria database", "space_group": "P-1", "cell": {"a": 5.105, "b": 6.539, "c": 7.711, "alpha": 90.53, "beta": 90.25, "gamma": 105.04}, "sites": [["Ag", "2i", 0.2851, 0.3526, 0.786], ["Ag", "2i", 0.2855, 0.8594, 0.289], ["Ag", "2i", 0.4276, 0.2815, 0.4316], ["Ag", "2i", 0.4286, 0.7847, 0.9274], ["Au", "1a", 0, 0, 0], ["Au", "1g", 0, 0.5, 0.5], ["Au", "2i", 0.1413, 0.4268, 0.1458], ["Ga", "2i", 0.1321, 0.9173, 0.648]]}}, "values": {"formation_energy_eV_per_atom": -0.048, "energy_above_hull_meV_per_atom": 50, "cohesive_energy_eV_per_atom": 3.07, "band_gap_eV": 0.0, "states_at_fermi_level_per_eV_per_atom": 0.29, "unenhanced_sommerfeld_coefficient_mJ_per_K2_per_mol_of_atoms": 0.68, "density_g_per_cm3": 12.35, "volume_Å3_per_atom": 17.19, "magnetic_order": "none", "formation_energy_with_spin_orbit_eV_per_atom": -0.048, "band_gap_with_spin_orbit_eV": 0.0, "states_at_fermi_level_with_spin_orbit_per_eV_per_atom": 0.29, "dimensions_of_bonding": 3, "is_polar": false, "nearest_neighbours_Å": {"Au–Ga": 2.76, "Ag–Ag": 2.82}, "neighbours": {"Ag1 and Ag4": "6 Ag at 2.86 to 2.96 Å, 5 Au at 2.87 to 2.95 Å and 1 Ga at 2.86 to 2.90 Å [cuboctahedron]", "Ag2 and Ag3": "6 Ag at 2.82 to 2.96 Å, 3 Ga at 2.84 to 3.01 Å and 3 Au at 2.90 to 2.94 Å [cuboctahedron]", "Au1 and Au2": "2 Ga at 2.81 to 2.82 Å, 8 Ag at 2.87 to 2.95 Å and 2 Au at 2.86 to 2.88 Å [cuboctahedron]", "Au3": "1 Ga at 2.76 Å, 3 Au (1 at 2.86, 1 at 2.88 and 1 at 2.96 Å) and 8 Ag at 2.90 to 2.94 Å [cuboctahedron]", "Ga": "3 Au (1 at 2.76, 1 at 2.81 and 1 at 2.82 Å), 8 Ag at 2.84 to 3.01 Å and 1 Ga at 3.07 Å [cuboctahedron]"}, "lowest_mixture_of_other_formulas": [{"formula": "Ag3Au", "space_group": "Pm-3m", "share_of_atoms": 0.762, "formation_energy_eV_per_atom": -0.059, "structure_is_from": "the Materials Project"}, {"formula": "AuGa2", "space_group": "Fm-3m", "share_of_atoms": 0.143, "formation_energy_eV_per_atom": -0.225, "structure_is_from": "the Materials Project"}, {"formula": "AuGa", "space_group": "Pnma", "share_of_atoms": 0.095, "formation_energy_eV_per_atom": -0.219, "structure_is_from": "the Materials Project"}], "energy_above_that_mixture_meV_per_atom": 50}, "notes_on_the_results": {"notes": ["No lower state came from starting with parallel spins."]}, "run_times": {"relaxation_and_ground_state": ["The learned potential PET-MAD, first guess at the structure, which DFT may not use (14 atoms): 16 s on 4 vCPUs (AMD EPYC).", "r²SCAN single point, 5 runs (14 atoms): from 6 s (140 k-points, light settings) to 44 s (400 k-points) on 16 vCPUs, summing to 2.1 min.", "r²SCAN relaxation, 2 runs (14 atoms): 59 s (180 k-points, 5 steps) and 72 s (400 k-points, 4 steps) on 16 vCPUs (Intel Xeon).", "r²SCAN single point with band energies (14 atoms, 192 k-points, bands at 504 k-points): 46 s on 16 vCPUs (Intel Xeon).", "r²SCAN single point with density of states (14 atoms, 90 k-points, 720-point k-mesh for the density of states): 13 s on 16 vCPUs (AMD EPYC).", "r²SCAN+SOC single point with density of states (14 atoms, 90 k-points, 720-point k-mesh for the density of states): 3.5 min on 16 vCPUs (Intel Xeon).", "Together these used 2.4 vCPU-hours."]}}